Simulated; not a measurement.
{"formula": "Mn3Rh12Ir", "space_group": "P4/mmm", "property": "magnetic ground state among collinear orders", "method": {"name": "r²SCAN", "program": "dft", "known_error": "On metals of V to Ni other than oxides and halides in our tests, it told rightly whether a magnet has a net moment or is an antiferromagnet in 82 of 96, made strong magnets' net moments 14% too large on average, and gave moments to 13 of 22 that have no magnetic order. Its competing phases and elements may have used any of our builds. Put on one zero, their energies agreed within 0.13 meV per atom in nine of ten, but about one magnetic run in fifty ended in another state."}, "notes": ["The moments are spins alone, and a site's is that within a sphere whose radius is about 0.4 of its atom's shortest bond.", "A label such as Mn1 counts that element's sites, in the structure's order.", "The values with spin–orbit coupling rest on a further run, with no atom moved and the spins started along c. All the others leave it out.", "Plain r²SCAN's moments in the antiferromagnetic metals that we tested were about right where the measured ones are large, but 1 to 2 μB too high where those are about 2 μB or less. Plain r²SCAN also gives moments, small or large, to many metals that have no magnetic order."], "caution": "Some of these results are doubtful; see the notes after them.", "values": {"magnetic_order": "antiferromagnetic", "kind_of_order_is_decided_in_this_method": true, "net_moment_μB_per_formula_unit": 0.0, "site_moments_μB": {"Mn1": [3.69, -3.69], "Mn2": [3.75, -3.75], "Rh1": [0.1, -0.1], "Rh3": [0.03, -0.03], "Rh4": [0.05, -0.05], "Rh5": [0.12, -0.12]}, "with_spin_orbit": {"sizes_of_spin_moments_μB": {"Mn": 3.73}}, "without_it_on_the_same_k_points": {"sizes_of_spin_moments_μB": {"Mn": 3.74}}, "list_of_orders": [{"order": "the ground state's order (spins opposed in all of the Mn1–Mn2 pairs at 3.78 Å, none of the Mn1–Mn1 pairs at 3.80 Å and all of the Mn2–Mn2 pairs at 7.70 Å)", "energy_meV_per_magnetic_atom": -82}, {"order": "spins opposed in all of the Mn1–Mn2 pairs at 3.78 Å, none of the Mn1–Mn1 pairs at 3.80 Å and none of the Mn2–Mn2 pairs at 7.70 Å", "energy_meV_per_magnetic_atom": -69}, {"order": "spins opposed in none of the Mn1–Mn2 pairs at 3.78 Å, half of the Mn1–Mn1 pairs at 3.80 Å and all of the Mn2–Mn2 pairs at 7.70 Å", "energy_meV_per_magnetic_atom": -67}, {"order": "parallel spins", "energy_meV_per_magnetic_atom": 0}]}, "structure": {"cell": {"a": 3.796, "c": 15.269}, "sites": [["Mn", "1a", 0, 0, 0], ["Mn", "2g", 0, 0, 0.249], ["Rh", "1c", 0.5, 0.5, 0], ["Rh", "1d", 0.5, 0.5, 0.5], ["Rh", "2h", 0.5, 0.5, 0.2496], ["Rh", "4i", 0, 0.5, 0.1247], ["Rh", "4i", 0, 0.5, 0.3762], ["Ir", "1b", 0, 0, 0.5]], "relaxed_in": "r²SCAN", "starting_structure": "a calculated one from the Alexandria database"}, "ground_state": {"method": "r²SCAN", "program": "dft", "energy_above_hull_meV_per_atom": 14}, "notes_on_the_results": {"notes": ["By their coarse meshes of k-points, the list's energies can be several meV off.", "Spins are opposed in all of the Mn1–Mn2 pairs at 3.80 Å and in none of the Mn1–Mn1 pairs at 5.37 Å. The spins form alternating (001) layers, 3.8 to 7.7 Å apart.", "This is the lowest state found from 13 collinear starts. The list's distances and energies, per Mn, are from rougher runs with fewer k-points, on the structure relaxed from parallel spins. With the two compared states relaxed and with the full k-points, this state lies 85 meV per Mn below parallel spins. The list leaves out further states, from −53 up."]}}